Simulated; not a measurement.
{"formula": "Cs3Ge2Cl7", "space_group": "I4/mmm", "property": "Bader charges", "method": {"name": "r²SCAN+rVV10, with Bader's analysis of the density", "program": "our DFT code", "known_error": "In our tests on over 100 crystals, our DFT code's and VASP's mean charges of an element differed by 0.01 e in the median, and by about 0.3 e at most, in perchlorates, where our DFT code's match a calculation with all the electrons."}, "notes": ["Sites are numbered by element in the order of the structure's list, and are given only where an element's atoms differ by 0.05 e or more.", "A Bader charge is not an oxidation state: in a salt it's usually smaller, and in an alloy it also counts how the atoms share the space.", "Our own script averages the atoms' charges, and gives any maximum of the density on a bond between two like atoms of a non-metal or metalloid to those atoms.", "The remaining notes are on the crystal's structure and ground state.", "The gap of a halide in r²SCAN+rVV10 is typically 25 to 35% too narrow, by our tests."], "values": {"mean_charges_e": {"Cs": 0.87, "Ge": 1.17, "Cl": -0.71}, "charges_of_unlike_sites_e": {"Cl1": -0.7, "Cl2": -0.75, "Cl3": -0.69}, "mean_basin_volumes_Å3": {"Cs": 37.8, "Ge": 15.5, "Cl": 31.6}}, "structure": {"cell": {"a": 5.226, "c": 27.457}, "sites": [["Cs", "2a", 0, 0, 0], ["Cs", "4e", 0, 0, 0.1822], ["Ge", "4e", 0, 0, 0.4027], ["Cl", "2b", 0, 0, 0.5], ["Cl", "4e", 0, 0, 0.3075], ["Cl", "8g", 0, 0.5, 0.0953]], "relaxed_in": "r²SCAN+rVV10", "starting_structure": "a calculated one from the Alexandria database"}, "ground_state": {"method": "r²SCAN+rVV10", "program": "our DFT code", "energy_above_hull_meV_per_atom": 18, "magnetic_order": "none"}, "notes_on_the_results": {"notes": ["The basins leave out 2% of the cell, where the density is under 0.001 electrons per bohr³."]}, "run_times": {"this_property": ["Our DFT code, r²SCAN+rVV10 single point with Bader charges (12 atoms, 100 k-points): 30 s on 4 vCPUs (Intel Xeon)."]}}